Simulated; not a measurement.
{"formula": "LiZnSb", "space_group": "F-43m", "property": "second-order optical susceptibility", "method": {"name": "r²SCAN perturbation theory to third order, for the electrons at low frequency with the ions held", "program": "The DFT code, with our own scripts for the figures over directions", "known_error": "In our tests on CdTe, ZnGeP₂, GaAs and ZnO, whose gaps in r²SCAN are under 1.5 eV, the largest entries were 1.2, 1.2, 1.35 and 3.2 times those measured with infrared light (ZnO's by Zu et al., arXiv:2304.14532), and a smaller entry was far rougher."}, "notes": ["The response has local fields but no excitons, and keeps r²SCAN's own gap, which is about 1.2 eV on its k-mesh, though a mesh can miss the band edges.", "d is half of χ⁽²⁾, in Voigt's notation with x, y and z along a, b and c. Symmetry, and Kleinman's at low frequency, gives the entries that aren't listed, and all change sign in the inverted crystal.", "A powder's d is Kurtz and Perry's root mean square over orientations, which ignores phase matching. The largest d is a size, without its sign.", "A direction in square brackets is a lattice vector's.", "The values leave out spin–orbit coupling.", "The remaining notes are on the crystal's structure and ground state.", "The gap in r²SCAN is typically 20 to 30% too narrow, by our tests.", "With spin–orbit coupling a gap in r²SCAN is usually too narrow, so it needn't be nearer the real one than the gap without."], "caution": "The crystal's structure or ground state is in some doubt; see the notes after the results.", "values": {"powder_d_pm_per_V": 186, "largest_d_with_pump_and_harmonic_polarised_alike_pm_per_V": 254, "light_polarised_for_that_d": "along [111]", "d_pm_per_V": {"d14": -220}, "refractive_index": 3.529, "miller_ratio_pm_per_V": 0.124}, "structure": {"cell": {"a": 6.344}, "sites": [["Li", "4a", 0, 0, 0], ["Zn", "4b", 0.5, 0.5, 0.5], ["Sb", "4c", 0.25, 0.25, 0.25]], "relaxed_in": "r²SCAN", "starting_structure": "a calculated one from the Materials Cloud three-dimensional crystals database, as copied in the data set Massive Atomic Diversity"}, "ground_state": {"method": "r²SCAN", "program": "dft", "energy_above_hull_meV_per_atom": 10, "magnetic_order": "none"}, "notes_on_the_results": {"notes": ["Miller's ratio is the powder's d over the cube of the mean linear susceptibility. The run bounds its own numerical error at 0.32 pm/V in an entry of d.", "The remaining notes are on the crystal's structure and ground state.", "The crystal lies 10 meV per atom above another structure of this formula, one from Alexandria in space group F-43m too but with its atoms arranged differently.", "Another structure of this formula, one from the Materials Project in space group P6_3mc, lies 6 meV per atom below the crystal."]}, "run_times": {"this_property": ["r²SCAN DFPT Raman tensors and χ⁽²⁾ with their ground state (3 atoms, 5×5×5 k-mesh, 12×12×12 k-mesh for the density and further k-points of its own for the field's response): 36 s on 16 vCPUs (Intel Xeon)."]}}